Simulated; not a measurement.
{"formula": "Ca2La7", "space_group": "P-31m", "property": "magnetic ground state among collinear orders", "method": {"name": "r²SCAN", "program": "dft", "known_error": "On metals with no moment on V to Ni or in an f shell in our tests, it told rightly whether a magnet has a net moment or is an antiferromagnet in 4 of 7, gave moments to 7 of 18 that have no magnetic order, and made weak magnets' moments several times too large. Its competing phases and elements may have used any of our builds. Put on one zero, their energies agreed within 0.13 meV per atom in nine of ten, but about one magnetic run in fifty ended in another state."}, "notes": ["The moments are spins alone, and a site's is that within a sphere whose radius is about 0.4 of its atom's shortest bond.", "A label such as La1 counts that element's sites, in the structure's order.", "r²SCAN can give a metal moments that are too large, or that the real one lacks, and can choose the wrong order."], "caution": "Some of these results are doubtful; see the notes after them.", "values": {"magnetic_order": "antiferromagnetic", "kind_of_order_is_decided_in_this_method": true, "net_moment_μB_per_formula_unit": 0.0, "site_moments_μB": {"Ca": [0.18, -0.18], "La1": [0.59, -0.59], "La2": [0.06, -0.06, 0.03, -0.03]}}, "structure": {"cell": {"a": 6.65, "c": 9.389}, "sites": [["Ca", "2c", "1/3", "2/3", 0], ["La", "1a", 0, 0, 0], ["La", "6k", 0.3294, 0, 0.3393]], "relaxed_in": "r²SCAN", "starting_structure": "a calculated one from the Alexandria database"}, "ground_state": {"method": "r²SCAN", "program": "dft", "energy_above_hull_meV_per_atom": 20}, "notes_on_the_results": {"notes": ["By their coarse meshes of k-points, the list's energies can be several meV off.", "Spins are parallel out to 6.65 Å, and opposed in half of the La1–La1 pairs at 9.39 Å and in 1/3 at 11.51 Å. The spins form (001) layers 9.4 Å apart, two up and two down.", "This is the lowest state found from six collinear starts. The list's distances and energies, per magnetic atom, are from rougher runs with fewer k-points, on the structure relaxed from parallel spins. With the two compared states relaxed and with the full k-points, this state lies 82 meV per magnetic atom below parallel spins. The list leaves out the state without moments, which lies at +240. The atoms that count as magnetic here are 1/7 of the La.", "In its magnetic order, a distortion shifts atoms by up to 0.08 Å, which is averaged out in the structure that is given."]}}